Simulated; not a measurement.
{"material": "amorphous SiO₂/largely crystalline HfO₂ with an oxide layer of 50% Ga and 50% Po", "family": "dipole layers between amorphous silica and largely crystalline hafnia", "design": {"dopant": "Ga", "codopant": "Po", "share": 50}, "added_cations_1e14_per_cm2": {"Ga": 3.63, "Po": 3.63}, "method": "Learned potentials made this structure. NEP89 quenched the two films, and PET-MAD relaxed them, and then, with every mass set to 25 u, melted the middle of the stack at 5000 K, held it at 3200 K for 4.5 ps, cooled it to 1400 K in 9 ps and then to 100 K, and relaxed it. r²SCAN at 500 eV (PAW, Γ point, dipole correction) then relaxed it for up to 12 steps, towards 0.12 eV/Å. Atoms tagged 0 stayed where the potentials put them, and those tagged 2 moved as one body. The undoped stacks' and crystalline oxides' values were calculated beforehand in the DFT code, with the same PAW files. A threshold shift is the vacuum step of a blank, which is the same stack with a layer of HfO₂, less this stack's.", "check_against_measurements": "This method missed its check: for six elements, differences between mean shifts were 0.32 V off, where 0.25 was allowed and predicting no change gives 0.44. That supports a large change's direction, and not its size. The other quantities are unchecked. No measured shift was compared for Ga. No measured shift was compared for Po.", "limits": "There is no silicon channel, gate metal or fixed charge, and the layer was put at the interface by hand. The potentials have no explicit long-range electrostatics. PET-MAD's energies favour large dipoles more than r²SCAN's do, so it probably exaggerates differences between layers. The slab's free faces can set its gap. The melt's height is fixed by an assumed volume for each oxide, which the added thickness mostly repeats.", "note": "This is one small glass. Its step scatters from glass to glass by 0.6 to 1.2 V, depending on the layer, so only the mean of many is a prediction. A state's shares are as the DFT code divides it among the atoms, and another division would give other shares.", "zero_of_the_shifts": "The blank only adds HfO₂ to HfO₂, which should shift nothing, yet its vacuum step lies 0.26 ± 0.05 V from that of the stack with no layer, for an unknown cause. So the zero of these shifts is unsure by about that much, and those from the blank were mostly more negative than the measured ones.", "threshold_shift_of_all_cells_V": {"mean": -0.516, "standard_error": 0.066, "cells": 127, "mean_from_the_stack_with_no_layer": -0.252}, "r2SCAN": {"vacuum_step_hafnia_less_silica_eV": -1.124, "slab_gap_eV": 3.432, "highest_filled_state_shares": {"Si": 0.0, "O": 0.87, "Hf": 0.03, "Po": 0.09, "Ga": 0.0}, "lowest_empty_state_shares": {"Si": 0.03, "O": 0.45, "Hf": 0.01, "Po": 0.51, "Ga": 0.0}, "threshold_shift_V": -0.492, "largest_force_left_eV_per_angstrom": 0.079, "dopants": {"Ga": {"effective_coordination_number": 3.86, "oxygen_bond_angstrom": 1.846, "share_of_its_oxygens_on_Si": 0.15, "share_of_its_oxygens_on_Hf": 0.77}, "Po": {"effective_coordination_number": 4.81, "oxygen_bond_angstrom": 2.141, "share_of_its_oxygens_on_Si": 0.17, "share_of_its_oxygens_on_Hf": 0.89}}, "Si_O_Si_bridges": 43, "oxygens_on_one_Si": 10, "O_O_bonds": 0}, "structure_from_the_learned_potentials": {"cell_angstrom": [10.5, 10.5, 29.0], "elements": "Si O Si O O O O O O Si O O O O Si Si O Si O Si O O O O Si O Si Si O O Si O O Si Si Si O O O Si O Si O O O Si Si Si Si O O O O O O O O O O O Si Si O O Si O O Si O O O O Hf O O O O O O O O O O O Hf Hf Hf O Hf O O O O O Hf Hf O O Hf O Hf O O O Hf O O O O Hf Hf O O Hf O O O O Hf Hf O O Hf Hf O O Hf O O Hf O O O Hf Hf O O O Hf O Hf O Hf O O O O O O O O O Po O Po O Po Ga Ga O O Po O Ga O Ga", "tags": "1110101011001010111000011000011000001001101011011110011011100010000111001111212221121112122211122121222212112221222121112112111221111221122122221111111111111111111111", "positions_angstrom": [[0.991, 6.832, 13.371], [0.202, 1.079, 10.542], [0.99, 9.801, 14.247], [9.895, 1.526, 6.135], [8.009, 6.978, 14.699], [2.95, 8.216, 5.413], [4.433, 1.138, 15.838], [3.954, 6.67, 8.838], [8.142, 6.122, 12.178], [6.69, 3.352, 13.924], [7.539, 0.433, 5.366], [5.524, 9.154, 5.338], [2.596, 9.858, 14.068], [8.316, 4.594, 7.778], [6.39, 9.591, 10.725], [4.426, 3.384, 8.661], [3.115, 9.488, 17.142], [7.218, 4.406, 9.03], [7.811, 9.555, 16.363], [0.412, 2.685, 6.678], [1.203, 8.597, 7.324], [1.874, 0.763, 8.302], [1.94, 2.366, 6.262], [7.052, 5.778, 9.944], [6.804, 6.556, 11.382], [10.326, 4.081, 6.113], [7.068, 9.426, 5.808], [8.041, 10.284, 8.408], [0.317, 2.795, 8.307], [5.036, 9.126, 9.98], [10.179, 1.381, 12.092], [9.375, 7.399, 7.358], [2.1, 6.208, 6.907], [9.219, 7.242, 5.741], [4.06, 9.236, 6.067], [2.875, 1.327, 7.112], [7.051, 1.994, 14.702], [3.12, 4.274, 8.332], [8.546, 5.795, 5.416], [8.573, 5.828, 13.685], [7.58, 1.718, 17.413], [1.636, 7.568, 6.134], [6.811, 8.214, 11.477], [5.764, 4.244, 8.307], [7.5, 3.052, 9.988], [7.191, 2.037, 11.264], [8.265, 1.59, 6.243], [3.968, 8.297, 9.082], [1.33, 7.464, 10.264], [4.709, 2.986, 10.222], [7.742, 9.915, 9.898], [0.289, 7.352, 5.208], [3.415, 0.221, 6.068], [10.218, 5.829, 13.707], [2.564, 8.486, 9.905], [9.588, 9.929, 8.072], [2.35, 6.239, 13.958], [6.454, 2.991, 12.349], [6.18, 0.664, 11.25], [7.849, 1.303, 7.822], [10.303, 8.498, 8.122], [2.657, 5.803, 8.382], [1.52, 6.048, 9.489], [7.112, 9.356, 7.44], [8.732, 4.411, 6.234], [4.313, 8.902, 7.619], [8.168, 8.371, 5.207], [1.072, 1.777, 9.353], [2.126, 2.651, 10.227], [10.483, 8.126, 9.677], [4.19, 2.051, 7.758], [7.878, 3.098, 5.742], [2.467, 1.978, 19.703], [5.949, 0.051, 18.085], [4.073, 3.253, 19.762], [7.968, 4.375, 14.128], [0.786, 4.303, 23.792], [5.503, 8.049, 17.762], [4.288, 4.304, 23.793], [0.787, 9.553, 23.793], [9.539, 1.894, 21.783], [4.329, 5.9, 20.124], [0.7, 6.264, 20.189], [7.788, 9.552, 23.792], [6.428, 0.683, 16.023], [4.271, 5.568, 13.642], [8.141, 10.114, 18.391], [4.289, 9.552, 23.793], [2.552, 7.238, 19.724], [6.038, 9.869, 21.973], [6.036, 1.896, 21.784], [9.539, 9.869, 21.972], [7.972, 0.807, 20.084], [9.843, 0.793, 18.18], [6.316, 7.736, 16.001], [2.537, 8.402, 23.364], [4.284, 7.112, 23.73], [7.574, 3.374, 19.483], [9.539, 3.152, 23.366], [7.868, 6.022, 20.118], [4.288, 5.737, 22.263], [7.79, 4.303, 23.793], [7.79, 7.11, 23.733], [4.289, 1.862, 23.74], [9.68, 2.208, 19.6], [2.537, 4.621, 21.974], [5.518, 9.435, 15.198], [4.328, 8.351, 19.895], [9.539, 4.616, 21.97], [6.038, 3.152, 23.366], [9.539, 8.401, 23.364], [1.151, 7.142, 11.802], [0.788, 7.11, 23.737], [4.289, 0.49, 22.267], [2.532, 7.148, 21.779], [7.906, 6.983, 17.264], [0.789, 1.862, 23.739], [2.867, 3.823, 17.074], [0.926, 4.574, 17.673], [1.073, 10.166, 17.818], [2.54, 1.9, 21.785], [0.18, 2.799, 12.707], [9.409, 7.133, 19.601], [2.538, 3.154, 23.368], [0.806, 0.858, 20.169], [10.322, 6.313, 17.744], [4.214, 4.708, 18.389], [6.039, 4.62, 21.975], [6.039, 7.145, 21.781], [6.088, 7.145, 19.54], [2.537, 5.931, 18.197], [9.786, 8.785, 18.14], [7.723, 8.532, 19.62], [7.789, 0.487, 22.266], [0.787, 5.739, 22.263], [9.574, 3.692, 18.156], [5.489, 3.134, 17.608], [7.788, 1.86, 23.735], [0.789, 0.489, 22.266], [0.376, 4.116, 15.822], [7.79, 5.736, 22.264], [9.541, 7.145, 21.781], [6.038, 8.402, 23.363], [2.539, 9.873, 21.976], [0.599, 10.034, 15.822], [0.186, 0.204, 13.124], [4.024, 0.551, 19.94], [3.171, 4.216, 12.412], [2.258, 2.255, 14.571], [5.298, 4.005, 14.39], [4.99, 6.62, 15.147], [5.441, 6.112, 12.138], [3.467, 2.426, 11.744], [2.182, 1.372, 17.746], [7.556, 3.94, 17.476], [1.636, 8.854, 19.176], [9.535, 7.686, 16.322], [4.383, 9.581, 18.545], [3.02, 2.235, 16.219], [6.026, 5.541, 18.184], [0.506, 8.245, 14.022], [5.927, 1.939, 19.409], [1.044, 3.384, 19.427], [0.808, 3.276, 14.331], [8.568, 1.458, 11.898], [3.74, 9.898, 15.455]]}, "structure_after_r2SCAN": {"cell_angstrom": [10.5, 10.5, 29.0], "elements": "Si O Si O O O O O O Si O O O O Si Si O Si O Si O O O O Si O Si Si O O Si O O Si Si Si O O O Si O Si O O O Si Si Si Si O O O O O O O O O O O Si Si O O Si O O Si O O O O Hf O O O O O O O O O O O Hf Hf Hf O Hf O O O O O Hf Hf O O Hf O Hf O O O Hf O O O O Hf Hf O O Hf O O O O Hf Hf O O Hf Hf O O Hf O O Hf O O O Hf Hf O O O Hf O Hf O Hf O O O O O O O O O Po O Po O Po Ga Ga O O Po O Ga O Ga", "tags": "1110101011001010111000011000011000001001101011011110011011100010000111001111212221121112122211122121222212112221222121112112111221111221122122221111111111111111111111", "positions_angstrom": [[1.044, 6.89, 13.336], [0.163, 1.076, 10.5], [1.05, 9.886, 14.159], [9.895, 1.526, 6.135], [8.068, 7.156, 14.523], [2.95, 8.216, 5.413], [4.501, 1.246, 15.656], [3.954, 6.67, 8.838], [8.206, 6.164, 12.054], [6.706, 3.475, 13.836], [7.539, 0.433, 5.366], [5.524, 9.154, 5.338], [2.648, 9.96, 13.938], [8.316, 4.594, 7.778], [6.383, 9.626, 10.722], [4.426, 3.384, 8.661], [3.193, 9.611, 17.016], [7.218, 4.424, 9.009], [7.884, 9.69, 16.199], [0.412, 2.685, 6.678], [1.203, 8.597, 7.324], [1.874, 0.763, 8.302], [1.94, 2.366, 6.262], [7.057, 5.827, 9.87], [6.838, 6.596, 11.308], [10.326, 4.081, 6.113], [7.068, 9.426, 5.808], [8.041, 10.284, 8.408], [0.317, 2.795, 8.307], [5.04, 9.135, 9.976], [10.164, 1.429, 12.037], [9.375, 7.399, 7.358], [2.1, 6.208, 6.907], [9.219, 7.242, 5.741], [4.06, 9.236, 6.067], [2.875, 1.327, 7.112], [7.13, 2.131, 14.59], [3.12, 4.274, 8.332], [8.546, 5.795, 5.416], [8.606, 5.947, 13.581], [7.694, 1.844, 17.223], [1.636, 7.568, 6.134], [6.827, 8.248, 11.46], [5.764, 4.244, 8.307], [7.511, 3.076, 9.957], [7.184, 2.075, 11.234], [8.265, 1.59, 6.243], [3.979, 8.299, 9.075], [1.344, 7.482, 10.235], [4.7, 2.961, 10.212], [7.734, 9.955, 9.9], [0.289, 7.352, 5.208], [3.415, 0.221, 6.068], [10.249, 5.91, 13.638], [2.57, 8.508, 9.878], [9.588, 9.929, 8.072], [2.38, 6.294, 13.963], [6.459, 3.081, 12.279], [6.168, 0.696, 11.26], [7.849, 1.303, 7.822], [10.303, 8.498, 8.122], [2.657, 5.803, 8.382], [1.514, 6.061, 9.476], [7.112, 9.356, 7.44], [8.732, 4.411, 6.234], [4.313, 8.902, 7.619], [8.168, 8.371, 5.207], [1.073, 1.78, 9.348], [2.108, 2.636, 10.266], [10.482, 8.134, 9.679], [4.19, 2.051, 7.758], [7.878, 3.098, 5.742], [2.604, 2.158, 19.499], [6.05, 0.207, 17.92], [4.207, 3.413, 19.56], [7.948, 4.534, 14.07], [0.912, 4.476, 23.576], [5.595, 8.188, 17.581], [4.414, 4.476, 23.576], [0.913, 9.725, 23.576], [9.665, 2.067, 21.566], [4.462, 6.049, 19.896], [0.828, 6.367, 19.955], [7.914, 9.724, 23.575], [6.496, 0.808, 15.88], [4.291, 5.641, 13.563], [8.24, 10.298, 18.211], [4.415, 9.724, 23.576], [2.684, 7.38, 19.519], [6.164, 10.042, 21.756], [6.162, 2.069, 21.566], [9.665, 10.041, 21.755], [8.059, 0.98, 19.888], [9.94, 0.992, 17.995], [6.408, 7.856, 15.823], [2.663, 8.574, 23.147], [4.41, 7.284, 23.514], [7.681, 3.505, 19.309], [9.665, 3.325, 23.148], [8.013, 6.184, 19.892], [4.414, 5.909, 22.046], [7.916, 4.475, 23.576], [7.916, 7.283, 23.516], [4.415, 2.035, 23.523], [9.796, 2.408, 19.407], [2.664, 4.794, 21.758], [5.581, 9.542, 15.025], [4.443, 8.512, 19.726], [9.665, 4.789, 21.754], [6.164, 3.324, 23.149], [9.665, 8.574, 23.147], [1.243, 7.18, 11.779], [0.914, 7.283, 23.52], [4.415, 0.662, 22.05], [2.658, 7.32, 21.562], [8.013, 7.107, 17.091], [0.915, 2.034, 23.522], [2.969, 3.97, 16.877], [1.044, 4.766, 17.508], [1.163, 10.325, 17.738], [2.666, 2.072, 21.568], [0.171, 2.856, 12.62], [9.552, 7.296, 19.393], [2.664, 3.326, 23.151], [0.951, 0.993, 19.924], [10.478, 6.532, 17.504], [4.351, 4.849, 18.167], [6.165, 4.792, 21.758], [6.165, 7.318, 21.564], [6.223, 7.294, 19.336], [2.686, 6.094, 17.972], [9.875, 8.972, 17.969], [7.818, 8.696, 19.419], [7.915, 0.659, 22.049], [0.914, 5.911, 22.046], [9.674, 3.929, 18.009], [5.599, 3.255, 17.412], [7.914, 2.033, 23.518], [0.916, 0.662, 22.049], [0.449, 4.222, 15.692], [7.916, 5.909, 22.047], [9.667, 7.317, 21.564], [6.164, 8.574, 23.146], [2.665, 10.046, 21.759], [0.667, 10.117, 15.728], [0.194, 0.268, 13.072], [4.162, 0.725, 19.739], [3.177, 4.328, 12.302], [2.341, 2.401, 14.379], [5.29, 4.073, 14.315], [5.074, 6.719, 15.012], [5.489, 6.137, 12.072], [3.461, 2.51, 11.744], [2.297, 1.517, 17.554], [7.658, 4.06, 17.326], [1.678, 8.966, 19.058], [9.594, 7.892, 16.166], [4.501, 9.726, 18.374], [3.116, 2.378, 16.032], [6.172, 5.669, 17.972], [0.575, 8.322, 13.952], [6.036, 2.078, 19.248], [1.165, 3.54, 19.231], [0.86, 3.395, 14.196], [8.551, 1.488, 11.88], [3.809, 10.004, 15.322]]}, "run_times": ["melt and quench of 2 cells with the learned potential PET-MAD, 64 runs (166 atoms): 2,006 to 6,921 s each on 4 vCPUs (AMD EPYC, Intel Xeon).", "r²SCAN relaxation, 128 runs (166 atoms): 451 to 1,874 s each on 16 vCPUs (AMD EPYC, Intel Xeon).", "HSE06 single point, 4 runs (166 atoms): 658 to 1,834 s each on 16 vCPUs (AMD EPYC, Intel Xeon)."]}